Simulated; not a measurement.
{"material": "amorphous P₂Si₂O₉ on Si", "family": "amorphous insulators on silicon, germanium and other cubic channels", "design": {"channel": "Si", "host": "P", "guest": "Si", "share": 0.5, "nitrogen": 0}, "what": "one periodic stack of amorphous P₂Si₂O₉ and Si(001), with two interfaces", "formula": "O106P20Si108", "method": "A stack is periodic, with two abrupt interfaces on Si(001), and has no native oxide, interlayer, hydrogen or fixed charge. The insulator has just enough extra anions to take the electrons of the faces' cut bonds. The insulator was melted and quenched between the faces by the learned potential PET-MAD, with every mass set to 25 u, under restraints that keep the channel whole, its back bonds free of anions, the anions apart and the film unpolarised. Then r²SCAN relaxed it for up to about eight steps at one k-point, with the channel's inner planes held, and lined up the two sides by the potentials at their atoms. The insulator's edges are medians over 6 cells of the glass alone, which PET-MAD quenched and r²SCAN relaxed. They are from PBE0 with 1/ε∞ of exact exchange, in one snapshot of PET-MAD's zero-point and 300 K vibrations. The channel's edges are HSE06's at r²SCAN's lattice, with the valence edge raised as spin–orbit coupling raises r²SCAN's. The code is our DFT code, but for the channel's lattice and spin–orbit shift and the glass's ε∞, which are VASP's.", "check_against_measurements": {"summary": "This method failed its check, against internal photoemission from one group on 12 channels and photoemission from seven groups on silicon. Between channels, a change in the insulator's conduction edge over the channel's valence edge was 0.68 eV off (root mean square), where 0.5 was allowed and predicting no change gives 0.70. A change of insulator was 0.69 eV off for electrons, against 0.64, and 0.87 for holes, against 0.92. Without silica, both were about twice as far off as predicting no change. Against internal photoemission, the conduction edges of insulators other than silica lay 0.5 eV too low on silicon, on average, and 0.5 eV too high on germanium. Barriers for holes were 0.7 eV too high on average, and Al₂O₃'s and HfO₂'s on silicon 0.9 to 2.3 eV too high. Nine of the alloy channels weren't compared, SiGe among them. The channel's gap, which the barrier for electrons subtracts, is unchecked, as are the density, the permittivity and the bonds.", "properties": {}}, "caveats": ["The potential feels no long-range field, and it sets where the ions near the interface end up, and so the interface's dipole. Melting eight pairs again in r²SCAN moved their mean barriers by up to 0.7 eV, and the standard errors leave that out.", "A stack has a gap if r²SCAN gives it over 0.3 eV at its one k-point. The others are averaged in, and the mean is unsound if they are the majority.", "By our own rule, a cell is partly crystallised if its cations' strongest Bragg peak is over half a perfect crystal's. Glassy ones have 0.15 to 0.4 of it, and some lie between.", "The hybrid's gaps of these glasses can miss those of real films by about 2 eV either way. Silica's is 9.9 eV against a measured 8.9 (Afanas'ev and Stesmans, 2000)."], "against_photoemission": "This very pair wasn't compared. In the check's Si₀.₆Hf₀.₄O₂ on Si, the insulator's conduction edge over the channel's valence edge is 0.28 eV above one group's measured value, and the barrier for holes is 1.22 eV above one group's measured value. In the check's SiO₂ on Si, the insulator's conduction edge over the channel's valence edge is 0.11 eV below the median of 3 series of measurements (whose values span 0.2 eV), and the barrier for holes is 1.13 eV above the median of 5 series of measurements (whose values span 0.5 eV). This design may miss by another amount.", "this_stack": {"electron_barrier_ev": 1.254, "hole_barrier_ev": 6.832, "r2scan_gap_at_one_k_point_ev": 0.295}, "mean_of_all_stacks": {"electron_barrier_ev": 2.805, "hole_barrier_ev": 5.279, "percent_with_a_gap": 60.0}, "partly_crystallised": false, "strongest_bragg_peak_of_the_cations": 0.236, "mean_atom_of_the_channel_faces": {"bonds_to_insulator_anions": 2.188, "bonds_to_insulator_cations": 0.0, "bonds_along_the_face": 0.0, "share_with_under_four_bonds": 0.0}, "largest_force_left_ev_angstrom": 0.135, "quench_ps": 13.8, "structure_from_learned_potential": {"lattice_angstrom": [[10.88, 0.0, 0.0], [0.0, 10.88, 0.0], [0.0, 0.0, 33.639]], "sites_fractional": [["Si", 0.9687, 0.9802, 0.3958], ["Si", 0.267, 0.2797, 0.4014], ["Si", 0.9814, 0.4885, 0.3987], ["Si", 0.2661, 0.783, 0.4067], ["Si", 0.473, 0.9883, 0.4087], ["Si", 0.8253, 0.2978, 0.4439], ["Si", 0.493, 0.471, 0.4004], ["Si", 0.7695, 0.7684, 0.4085], ["Si", 0.1205, 0.3752, 0.3608], ["Si", 0.3703, 0.1237, 0.3653], ["Si", 0.1238, 0.874, 0.3611], ["Si", 0.3779, 0.6294, 0.3667], ["Si", 0.6446, 0.3547, 0.3622], ["Si", 0.8526, 0.1414, 0.3623], ["Si", 0.622, 0.8776, 0.3684], ["Si", 0.8713, 0.6337, 0.3625], ["Si", 0.9959, 0.2459, 0.3226], ["Si", 0.2495, 0.0017, 0.323], ["Si", 0.001, 0.7478, 0.3218], ["Si", 0.2517, 0.5052, 0.324], ["Si", 0.4998, 0.2469, 0.324], ["Si", 0.7437, 0.9997, 0.3242], ["Si", 0.5018, 0.7526, 0.3252], ["Si", 0.7507, 0.4998, 0.3234], ["Si", 0.125, 0.125, 0.283], ["Si", 0.375, 0.375, 0.283], ["Si", 0.125, 0.625, 0.283], ["Si", 0.375, 0.875, 0.283], ["Si", 0.625, 0.125, 0.283], ["Si", 0.875, 0.375, 0.283], ["Si", 0.625, 0.625, 0.283], ["Si", 0.875, 0.875, 0.283], ["Si", 0.0, 0.0, 0.2426], ["Si", 0.25, 0.25, 0.2426], ["Si", 0.0, 0.5, 0.2426], ["Si", 0.25, 0.75, 0.2426], ["Si", 0.5, 0.0, 0.2426], ["Si", 0.75, 0.25, 0.2426], ["Si", 0.5, 0.5, 0.2426], ["Si", 0.75, 0.75, 0.2426], ["Si", 0.125, 0.375, 0.2021], ["Si", 0.375, 0.125, 0.2021], ["Si", 0.125, 0.875, 0.2021], ["Si", 0.375, 0.625, 0.2021], ["Si", 0.625, 0.375, 0.2021], ["Si", 0.875, 0.125, 0.2021], ["Si", 0.625, 0.875, 0.2021], ["Si", 0.875, 0.625, 0.2021], ["Si", 0.0, 0.25, 0.1617], ["Si", 0.25, 0.0, 0.1617], ["Si", 0.0, 0.75, 0.1617], ["Si", 0.25, 0.5, 0.1617], ["Si", 0.5, 0.25, 0.1617], ["Si", 0.75, 0.0, 0.1617], ["Si", 0.5, 0.75, 0.1617], ["Si", 0.75, 0.5, 0.1617], ["Si", 0.125, 0.125, 0.1213], ["Si", 0.375, 0.375, 0.1213], ["Si", 0.125, 0.625, 0.1213], ["Si", 0.375, 0.875, 0.1213], ["Si", 0.625, 0.125, 0.1213], ["Si", 0.875, 0.375, 0.1213], ["Si", 0.625, 0.625, 0.1213], ["Si", 0.875, 0.875, 0.1213], ["Si", 0.9991, 0.0004, 0.0802], ["Si", 0.2529, 0.2448, 0.0802], ["Si", 0.9986, 0.5023, 0.0831], ["Si", 0.2404, 0.7595, 0.0804], ["Si", 0.5078, 0.9907, 0.0808], ["Si", 0.7478, 0.2537, 0.0811], ["Si", 0.5001, 0.5019, 0.0793], ["Si", 0.753, 0.7483, 0.0792], ["Si", 0.1257, 0.3801, 0.0444], ["Si", 0.3788, 0.1097, 0.0415], ["Si", 0.1102, 0.8917, 0.0293], ["Si", 0.37, 0.6335, 0.0424], ["Si", 0.6283, 0.3772, 0.0383], ["Si", 0.8739, 0.1319, 0.0408], ["Si", 0.6325, 0.8708, 0.0358], ["Si", 0.875, 0.6165, 0.0415], ["Si", 0.9832, 0.2825, 0.0043], ["Si", 0.2896, 0.9651, 0.9962], ["Si", 0.0178, 0.7153, 0.0005], ["Si", 0.2283, 0.522, 0.0044], ["Si", 0.5191, 0.2191, 0.004], ["Si", 0.7348, 0.0293, 0.9982], ["Si", 0.4834, 0.757, 0.9987], ["Si", 0.7509, 0.4414, 0.9827], ["Si", 0.1979, 0.5466, 0.8362], ["O", 0.2872, 0.6663, 0.8405], ["O", 0.2862, 0.4584, 0.9644], ["O", 0.3017, 0.4877, 0.6038], ["O", 0.0689, 0.015, 0.8253], ["Si", 0.1608, 0.6002, 0.4656], ["O", 0.5303, 0.6596, 0.9624], ["O", 0.5887, 0.5937, 0.6809], ["P", 0.6061, 0.6571, 0.6388], ["O", 0.8879, 0.3829, 0.9845], ["P", 0.5659, 0.465, 0.7825], ["O", 0.0633, 0.9672, 0.7499], ["Si", 0.3688, 0.3653, 0.9401], ["O", 0.198, 0.1888, 0.8531], ["O", 0.2432, 0.8792, 0.7997], ["O", 0.1367, 0.5504, 0.7928], ["O", 0.9631, 0.2336, 0.6385], ["O", 0.4572, 0.9924, 0.7672], ["O", 0.055, 0.0227, 0.434], ["O", 0.099, 0.3571, 0.5062], ["P", 0.1083, 0.1546, 0.8177], ["O", 0.1354, 0.1352, 0.4978], ["P", 0.3, 0.7068, 0.7241], ["Si", 0.6127, 0.4187, 0.906], ["O", 0.1573, 0.6878, 0.7314], ["O", 0.2927, 0.5249, 0.4697], ["O", 0.8963, 0.4214, 0.8901], ["O", 0.5146, 0.0655, 0.4497], ["O", 0.8302, 0.0138, 0.5708], ["O", 0.0541, 0.9333, 0.5713], ["O", 0.5757, 0.3263, 0.7937], ["O", 0.6784, 0.3713, 0.946], ["O", 0.8877, 0.5581, 0.829], ["O", 0.5225, 0.4515, 0.7382], ["O", 0.0323, 0.7737, 0.7938], ["Si", 0.0138, 0.0997, 0.4717], ["O", 0.3916, 0.8644, 0.9805], ["O", 0.2718, 0.0135, 0.5651], ["Si", 0.5994, 0.237, 0.8329], ["O", 0.163, 0.1799, 0.779], ["O", 0.9854, 0.2215, 0.8283], ["O", 0.7315, 0.6704, 0.6247], ["O", 0.3476, 0.5828, 0.7056], ["O", 0.8885, 0.7922, 0.6906], ["O", 0.0771, 0.1651, 0.5731], ["O", 0.4642, 0.488, 0.5179], ["P", 0.5226, 0.9639, 0.8086], ["O", 0.6908, 0.7831, 0.9272], ["O", 0.4892, 0.3545, 0.5813], ["O", 0.5458, 0.0809, 0.8314], ["O", 0.3649, 0.8886, 0.4205], ["Si", 0.6986, 0.9179, 0.7543], ["O", 0.6387, 0.8242, 0.723], ["O", 0.9124, 0.025, 0.6957], ["O", 0.8308, 0.2354, 0.5367], ["O", 0.4658, 0.4327, 0.9118], ["O", 0.8889, 0.8754, 0.8967], ["Si", 0.8462, 0.5086, 0.7851], ["O", 0.3649, 0.7066, 0.7668], ["O", 0.0625, 0.5292, 0.4381], ["O", 0.7302, 0.6948, 0.4455], ["O", 0.9069, 0.1415, 0.7593], ["P", 0.3005, 0.2899, 0.8615], ["O", 0.3854, 0.3684, 0.4052], ["O", 0.4619, 0.1962, 0.727], ["O", 0.0691, 0.2202, 0.9694], ["O", 0.1226, 0.511, 0.6532], ["O", 0.2161, 0.2717, 0.4482], ["Si", 0.0553, 0.4726, 0.5331], ["P", 0.0788, 0.2032, 0.6198], ["P", 0.8621, 0.0094, 0.9143], ["O", 0.6826, 0.0645, 0.5076], ["O", 0.6809, 0.4101, 0.5452], ["P", 0.656, 0.6589, 0.9381], ["O", 0.096, 0.4689, 0.579], ["O", 0.1251, 0.6176, 0.9871], ["O", 0.9457, 0.2228, 0.4568], ["P", 0.8015, 0.3714, 0.5262], ["O", 0.4515, 0.4124, 0.6605], ["O", 0.4908, 0.5388, 0.8093], ["Si", 0.5964, 0.8813, 0.6797], ["O", 0.4255, 0.2526, 0.8485], ["O", 0.9298, 0.5902, 0.7549], ["O", 0.2276, 0.0352, 0.9567], ["O", 0.1842, 0.3032, 0.6224], ["O", 0.9289, 0.9326, 0.63], ["O", 0.6391, 0.3246, 0.8698], ["O", 0.5497, 0.2572, 0.5037], ["O", 0.9087, 0.6543, 0.8948], ["O", 0.4358, 0.2634, 0.9659], ["O", 0.6457, 0.567, 0.9015], ["Si", 0.0834, 0.0745, 0.9605], ["P", 0.2037, 0.262, 0.4941], ["O", 0.8713, 0.8815, 0.4137], ["O", 0.0865, 0.5418, 0.8682], ["Si", 0.4431, 0.4534, 0.6139], ["P", 0.9354, 0.0175, 0.7408], ["Si", 0.3373, 0.7691, 0.8098], ["O", 0.7246, 0.9417, 0.6621], ["O", 0.0288, 0.9919, 0.9959], ["P", 0.43, 0.5689, 0.4805], ["O", 0.2649, 0.4126, 0.8411], ["O", 0.7469, 0.5878, 0.9669], ["P", 0.9423, 0.5331, 0.8718], ["P", 0.8629, 0.9052, 0.6693], ["O", 0.8652, 0.3952, 0.411], ["O", 0.8458, 0.9218, 0.7595], ["O", 0.92, 0.0298, 0.501], ["O", 0.0968, 0.5959, 0.5103], ["Si", 0.8667, 0.231, 0.7982], ["O", 0.7917, 0.3906, 0.4816], ["O", 0.1914, 0.7321, 0.4465], ["O", 0.5168, 0.5857, 0.6103], ["O", 0.7888, 0.0807, 0.8866], ["O", 0.1051, 0.7868, 0.8965], ["Si", 0.4751, 0.5077, 0.697], ["O", 0.7043, 0.2107, 0.4441], ["O", 0.96, 0.7638, 0.9569], ["O", 0.9991, 0.0547, 0.9203], ["O", 0.4376, 0.7004, 0.4871], ["O", 0.5019, 0.9943, 0.6908], ["O", 0.3127, 0.2764, 0.5187], ["O", 0.8056, 0.9916, 0.9564], ["O", 0.8731, 0.3651, 0.7791], ["Si", 0.6068, 0.1484, 0.4756], ["P", 0.5132, 0.0746, 0.7293], ["O", 0.739, 0.1904, 0.816], ["Si", 0.0609, 0.6504, 0.7668], ["O", 0.6556, 0.0585, 0.7407], ["P", 0.1708, 0.4513, 0.6182], ["Si", 0.5332, 0.368, 0.5351], ["P", 0.1514, 0.0361, 0.5814], ["O", 0.5409, 0.7868, 0.6476], ["O", 0.5147, 0.512, 0.4476], ["Si", 0.1014, 0.9044, 0.794], ["O", 0.6229, 0.1239, 0.9864], ["P", 0.9803, 0.7723, 0.9115], ["O", 0.1456, 0.0732, 0.6288], ["O", 0.6467, 0.8983, 0.7991], ["O", 0.4484, 0.8602, 0.8285], ["O", 0.6995, 0.5232, 0.778], ["O", 0.3288, 0.8161, 0.7011], ["O", 0.279, 0.2986, 0.9065], ["P", 0.9117, 0.893, 0.5823], ["O", 0.9053, 0.4558, 0.5402], ["Si", 0.8127, 0.084, 0.5288]]}, "structure_after_r2scan": {"lattice_angstrom": [[10.88, 0.0, 0.0], [0.0, 10.88, 0.0], [0.0, 0.0, 33.639]], "sites_fractional": [["Si", 0.981, 0.9678, 0.3987], ["Si", 0.2706, 0.2795, 0.4022], ["Si", 0.9865, 0.4857, 0.3982], ["Si", 0.2664, 0.7806, 0.4055], ["Si", 0.4732, 0.9838, 0.4087], ["Si", 0.8287, 0.2606, 0.4294], ["Si", 0.4844, 0.4794, 0.4022], ["Si", 0.7706, 0.7656, 0.4091], ["Si", 0.1265, 0.3752, 0.3609], ["Si", 0.3729, 0.1242, 0.3662], ["Si", 0.1283, 0.8707, 0.3599], ["Si", 0.3755, 0.6309, 0.3655], ["Si", 0.6309, 0.3776, 0.3631], ["Si", 0.8716, 0.1344, 0.3678], ["Si", 0.6256, 0.8786, 0.3696], ["Si", 0.8744, 0.6336, 0.3637], ["Si", 0.9988, 0.246, 0.3238], ["Si", 0.2517, 0.0034, 0.3231], ["Si", 0.0003, 0.7467, 0.3219], ["Si", 0.253, 0.5047, 0.3235], ["Si", 0.5021, 0.2496, 0.3251], ["Si", 0.7474, 0.0039, 0.3266], ["Si", 0.5046, 0.755, 0.3255], ["Si", 0.7536, 0.5032, 0.324], ["Si", 0.125, 0.125, 0.283], ["Si", 0.375, 0.375, 0.283], ["Si", 0.125, 0.625, 0.283], ["Si", 0.375, 0.875, 0.283], ["Si", 0.625, 0.125, 0.283], ["Si", 0.875, 0.375, 0.283], ["Si", 0.625, 0.625, 0.283], ["Si", 0.875, 0.875, 0.283], ["Si", 0.0, 0.0, 0.2426], ["Si", 0.25, 0.25, 0.2426], ["Si", 0.0, 0.5, 0.2426], ["Si", 0.25, 0.75, 0.2426], ["Si", 0.5, 0.0, 0.2426], ["Si", 0.75, 0.25, 0.2426], ["Si", 0.5, 0.5, 0.2426], ["Si", 0.75, 0.75, 0.2426], ["Si", 0.125, 0.375, 0.2021], ["Si", 0.375, 0.125, 0.2021], ["Si", 0.125, 0.875, 0.2021], ["Si", 0.375, 0.625, 0.2021], ["Si", 0.625, 0.375, 0.2021], ["Si", 0.875, 0.125, 0.2021], ["Si", 0.625, 0.875, 0.2021], ["Si", 0.875, 0.625, 0.2021], ["Si", 0.0, 0.25, 0.1617], ["Si", 0.25, 0.0, 0.1617], ["Si", 0.0, 0.75, 0.1617], ["Si", 0.25, 0.5, 0.1617], ["Si", 0.5, 0.25, 0.1617], ["Si", 0.75, 0.0, 0.1617], ["Si", 0.5, 0.75, 0.1617], ["Si", 0.75, 0.5, 0.1617], ["Si", 0.125, 0.125, 0.1213], ["Si", 0.375, 0.375, 0.1213], ["Si", 0.125, 0.625, 0.1213], ["Si", 0.375, 0.875, 0.1213], ["Si", 0.625, 0.125, 0.1213], ["Si", 0.875, 0.375, 0.1213], ["Si", 0.625, 0.625, 0.1213], ["Si", 0.875, 0.875, 0.1213], ["Si", 0.9993, 0.0008, 0.0805], ["Si", 0.2533, 0.2433, 0.0805], ["Si", 0.9979, 0.5021, 0.0826], ["Si", 0.2389, 0.7598, 0.0803], ["Si", 0.5079, 0.9892, 0.0811], ["Si", 0.7463, 0.254, 0.0811], ["Si", 0.5003, 0.5, 0.0799], ["Si", 0.7559, 0.7436, 0.0787], ["Si", 0.1221, 0.3737, 0.0445], ["Si", 0.3762, 0.1061, 0.042], ["Si", 0.1076, 0.888, 0.0306], ["Si", 0.3691, 0.629, 0.0433], ["Si", 0.6226, 0.3742, 0.0381], ["Si", 0.872, 0.1307, 0.0409], ["Si", 0.6306, 0.8652, 0.0363], ["Si", 0.8668, 0.604, 0.038], ["Si", 0.9778, 0.2809, 0.0031], ["Si", 0.2833, 0.9632, 0.9977], ["Si", 0.0205, 0.7104, 0.0025], ["Si", 0.2267, 0.516, 0.0063], ["Si", 0.5191, 0.2128, 0.0052], ["Si", 0.7325, 0.0239, 0.9998], ["Si", 0.4773, 0.7553, 0.9993], ["Si", 0.7548, 0.4597, 0.9882], ["Si", 0.1853, 0.5235, 0.8372], ["O", 0.2766, 0.6419, 0.8407], ["O", 0.2815, 0.4487, 0.966], ["O", 0.2978, 0.4616, 0.5971], ["O", 0.0639, 0.9914, 0.8285], ["Si", 0.1614, 0.6024, 0.4648], ["O", 0.5202, 0.6612, 0.9613], ["O", 0.571, 0.5772, 0.6822], ["P", 0.5969, 0.6393, 0.6405], ["O", 0.8841, 0.3798, 0.9824], ["P", 0.5566, 0.4397, 0.7808], ["O", 0.049, 0.9531, 0.753], ["Si", 0.3643, 0.3554, 0.9424], ["O", 0.1957, 0.1646, 0.8562], ["O", 0.2323, 0.8562, 0.7992], ["O", 0.1259, 0.5276, 0.7934], ["O", 0.9214, 0.2626, 0.6388], ["O", 0.4449, 0.9685, 0.7694], ["O", 0.0642, 0.0078, 0.4382], ["O", 0.106, 0.3598, 0.5048], ["P", 0.0989, 0.1328, 0.8225], ["O", 0.132, 0.136, 0.5019], ["P", 0.2892, 0.6777, 0.7243], ["Si", 0.6064, 0.4144, 0.9097], ["O", 0.1466, 0.6614, 0.7315], ["O", 0.2922, 0.527, 0.4701], ["O", 0.8753, 0.4046, 0.8855], ["O", 0.5084, 0.0503, 0.452], ["O", 0.8325, 0.0264, 0.5729], ["O", 0.0631, 0.9715, 0.5793], ["O", 0.5642, 0.3051, 0.7955], ["O", 0.6745, 0.3825, 0.9502], ["O", 0.8749, 0.5584, 0.8295], ["O", 0.5218, 0.4187, 0.7358], ["O", 0.0216, 0.7524, 0.7931], ["Si", 0.0168, 0.093, 0.4733], ["O", 0.3846, 0.862, 0.9813], ["O", 0.2773, 0.0642, 0.5838], ["Si", 0.5843, 0.2256, 0.8377], ["O", 0.1463, 0.1649, 0.7834], ["O", 0.976, 0.194, 0.8359], ["O", 0.7251, 0.6475, 0.6291], ["O", 0.3361, 0.5487, 0.7095], ["O", 0.8878, 0.7912, 0.6906], ["O", 0.0739, 0.2045, 0.5801], ["O", 0.4608, 0.4802, 0.5175], ["P", 0.5091, 0.942, 0.8114], ["O", 0.6693, 0.7821, 0.9198], ["O", 0.4984, 0.3449, 0.5791], ["O", 0.5307, 0.0582, 0.8338], ["O", 0.3666, 0.8824, 0.4199], ["Si", 0.6863, 0.8992, 0.7571], ["O", 0.6335, 0.8064, 0.7243], ["O", 0.8954, 0.0229, 0.7009], ["O", 0.8326, 0.2359, 0.5344], ["O", 0.457, 0.4218, 0.9125], ["O", 0.8827, 0.8591, 0.8976], ["Si", 0.8366, 0.4906, 0.7879], ["O", 0.3522, 0.6868, 0.7669], ["O", 0.0654, 0.5281, 0.4379], ["O", 0.7254, 0.6962, 0.4463], ["O", 0.8919, 0.1246, 0.7667], ["P", 0.2929, 0.2717, 0.8645], ["O", 0.3854, 0.3704, 0.4109], ["O", 0.445, 0.173, 0.73], ["O", 0.0587, 0.2141, 0.9674], ["O", 0.1478, 0.5827, 0.6409], ["O", 0.2172, 0.2575, 0.4487], ["Si", 0.0507, 0.4744, 0.5291], ["P", 0.0467, 0.2424, 0.6261], ["P", 0.8573, 0.9939, 0.9155], ["O", 0.6817, 0.0583, 0.5095], ["O", 0.6821, 0.4085, 0.5384], ["P", 0.6429, 0.6602, 0.9356], ["O", 0.083, 0.4724, 0.5766], ["O", 0.126, 0.6118, 0.988], ["O", 0.9463, 0.2103, 0.4563], ["P", 0.7991, 0.3657, 0.5167], ["O", 0.4405, 0.395, 0.6577], ["O", 0.4766, 0.5192, 0.8042], ["Si", 0.5896, 0.8649, 0.6813], ["O", 0.4183, 0.2352, 0.8507], ["O", 0.9196, 0.565, 0.7553], ["O", 0.2219, 0.0316, 0.9573], ["O", 0.141, 0.3486, 0.6357], ["O", 0.9209, 0.9488, 0.6336], ["O", 0.6279, 0.3153, 0.8732], ["O", 0.5486, 0.2482, 0.5011], ["O", 0.9016, 0.6356, 0.8979], ["O", 0.4343, 0.2523, 0.9663], ["O", 0.6313, 0.5619, 0.9003], ["Si", 0.0767, 0.0678, 0.961], ["P", 0.2058, 0.2582, 0.4946], ["O", 0.8781, 0.8742, 0.4157], ["O", 0.0722, 0.5189, 0.8681], ["Si", 0.4387, 0.4372, 0.6108], ["P", 0.921, 0.0055, 0.7457], ["Si", 0.3251, 0.7456, 0.8105], ["O", 0.715, 0.9326, 0.6643], ["O", 0.0216, 0.9869, 0.9963], ["P", 0.4271, 0.5717, 0.4826], ["O", 0.2531, 0.3895, 0.842], ["O", 0.7393, 0.6001, 0.9642], ["P", 0.9274, 0.5201, 0.872], ["P", 0.8557, 0.9056, 0.6711], ["O", 0.8779, 0.3881, 0.4092], ["O", 0.833, 0.9053, 0.7626], ["O", 0.9237, 0.0243, 0.5038], ["O", 0.0972, 0.6004, 0.5094], ["Si", 0.8556, 0.213, 0.8072], ["O", 0.7827, 0.3652, 0.4731], ["O", 0.1919, 0.7338, 0.4457], ["O", 0.5068, 0.5737, 0.6112], ["O", 0.7854, 0.0634, 0.8867], ["O", 0.0943, 0.7667, 0.8896], ["Si", 0.4644, 0.481, 0.6964], ["O", 0.7034, 0.1807, 0.4415], ["O", 0.9716, 0.7565, 0.9562], ["O", 0.9945, 0.0386, 0.9206], ["O", 0.431, 0.6998, 0.4945], ["O", 0.4905, 0.9723, 0.6938], ["O", 0.3146, 0.2713, 0.5194], ["O", 0.8002, 0.9787, 0.9573], ["O", 0.8705, 0.3475, 0.7887], ["Si", 0.6067, 0.1348, 0.4747], ["P", 0.4991, 0.0526, 0.7324], ["O", 0.7233, 0.1742, 0.8213], ["Si", 0.05, 0.6268, 0.7672], ["O", 0.6414, 0.0391, 0.7438], ["P", 0.1655, 0.4801, 0.6141], ["Si", 0.536, 0.3606, 0.5317], ["P", 0.1489, 0.0796, 0.5929], ["O", 0.537, 0.7719, 0.6486], ["O", 0.513, 0.5277, 0.4483], ["Si", 0.0904, 0.8832, 0.7959], ["O", 0.6224, 0.1186, 0.9864], ["P", 0.9774, 0.7582, 0.911], ["O", 0.1161, 0.1176, 0.6393], ["O", 0.6327, 0.8759, 0.8012], ["O", 0.4346, 0.8363, 0.8301], ["O", 0.6909, 0.4973, 0.7776], ["O", 0.3211, 0.7813, 0.6991], ["O", 0.2727, 0.285, 0.9088], ["P", 0.9226, 0.9155, 0.5845], ["O", 0.9014, 0.4548, 0.5307], ["Si", 0.8132, 0.0858, 0.5283]]}, "definitions": "The barrier for holes is the channel's valence edge less the insulator's, and that for electrons is the insulator's conduction edge less the channel's. By our own rule, the glass's valence edge passes over one filled level for every 20 anions, which in oxides usually puts it 0.2 to 0.7 eV under the highest, and with nitrogen can put it further. Its conduction edge passes over up to as many empty levels that are spread over fewer than ten atoms.", "run_times": ["r²SCAN and HSE06 on the channel's crystal in our DFT code (8 atoms): 26 s on 16 vCPUs (Intel Xeon).", "melt, quench and vibrations of the glass with PET-MAD, 6 runs (117 atoms): 1,514 to 3,008 s each on 4 vCPUs (AMD EPYC, Intel Xeon).", "r²SCAN relaxation of the glass in our DFT code, 6 runs (117 atoms): 183 to 1,057 s each on 16 vCPUs (AMD EPYC).", "levels of the glass in our DFT code, once with HSE06 and twice with dielectric-dependent PBE0, 6 runs (117 atoms): 254 to 480 s each on 16 vCPUs (AMD EPYC).", "melt and quench of the insulator on the channel with PET-MAD, 10 runs (234 atoms): 534 to 1,705 s each on 16 vCPUs (AMD EPYC, Intel Xeon).", "r²SCAN relaxation of the stack in our DFT code, 10 runs (234 atoms): 142 to 452 s each on 16 vCPUs (AMD EPYC, Intel Xeon)."]}